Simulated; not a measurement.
{"formula": "La4YCu5", "space_group": "P4/mmm", "property": "plasma frequency and Fermi velocity", "method": {"name": "r²SCAN", "program": "The DFT code and BoltzTraP2 26.3.1", "known_error": "In our tests on 28 metals, its plasma frequencies missed the measured ones by 13% in the median and were mostly too high, most of all in the magnets Fe and FeSn, at 1.7 and 2.6 times the measured."}, "notes": ["BoltzTraP2 interpolated the bands from 242 irreducible k-points. The sums over the Fermi surface are at 300 K, without spin–orbit coupling. The plasma frequency is Drude's, unscreened. All electrons are taken to have one mean free path λ, which isn't calculated. Correlations that make electrons heavier are left out."], "values": {"plasma_frequency_eV": 4.86, "rms_fermi_velocity_1e5_m_per_s": 5.7, "resistivity_times_mean_free_path_1e-16_ohm_m2": 12.2, "lowest_plasma_frequency_eV": 4.14, "highest_plasma_frequency_eV": 5.18, "resistivity_times_mean_free_path_along_best_axis_1e-16_ohm_m2": 10.8, "resistivity_times_mean_free_path_along_worst_axis_1e-16_ohm_m2": 16.6}, "structure": {"cell": {"a": 3.599, "c": 18.157}, "sites": [["La", "2g", 0, 0, 0.1945], ["La", "2g", 0, 0, 0.3984], ["Y", "1a", 0, 0, 0], ["Cu", "1d", 0.5, 0.5, 0.5], ["Cu", "2h", 0.5, 0.5, 0.0854], ["Cu", "2h", 0.5, 0.5, 0.2969]], "relaxed_in": "r²SCAN", "starting_structure": "a calculated one from the Alexandria database"}, "ground_state": {"method": "r²SCAN", "program": "dft", "energy_above_hull_meV_per_atom": 49, "magnetic_order": "none"}, "notes_on_the_results": {"notes": ["The plasma frequency is 5.18 eV in the ab plane and 4.14 along c, with a root mean square of 4.86. On their own k-mesh, these sums have 0.66 states per eV and atom at the Fermi level.", "The resistivity times λ is 10.8 × 10⁻¹⁶ Ω m² in the ab plane and 16.6 along c, with a harmonic mean of 12.2."]}, "run_times": {"this_property": ["r²SCAN single point with band energies (10 atoms, 256 k-points, bands at 45 k-points): 16 s on 4 vCPUs (AMD EPYC).", "r²SCAN single point with band energies, 4 runs (10 atoms, 256 k-points): from 12 s (bands at 108 k-points) to 40 s (bands at 320 k-points) on 16 vCPUs (AMD EPYC), summing to 98 s.", "BoltzTraP2, band interpolation and Boltzmann transport, 3 runs (10 atoms, 9 bands): from 6 s (45 irreducible k-points) to 9 s (242 irreducible k-points) on 4 vCPUs (Intel Xeon), summing to 21 s.", "Together these used 29 vCPU-minutes."]}}